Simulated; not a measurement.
{"formula": "Pd3Pt4Sb", "space_group": "I4/mmm", "property": "Bader charges", "method": {"name": "r²SCAN, with Bader's analysis of the density", "program": "our DFT code", "known_error": "In our tests on over 100 crystals, our DFT code's and VASP's mean charges of an element differed by 0.01 e in the median, and by about 0.3 e at most, in perchlorates, where our DFT code's match a calculation with all the electrons."}, "notes": ["Sites are numbered by element in the order of the structure's list, and are given only where an element's atoms differ by 0.05 e or more.", "A Bader charge is not an oxidation state: in a salt it's usually smaller, and in an alloy it also counts how the atoms share the space.", "Our own script averages the atoms' charges, and gives any maximum of the density on a bond between two like atoms of a non-metal or metalloid to those atoms.", "Electrons between the atoms, as in an electride, count as an atom's unless the density has a maximum there.", "The values leave out spin–orbit coupling."], "values": {"mean_charges_e": {"Pd": 0.05, "Pt": -0.29, "Sb": 1.01}, "charges_of_unlike_sites_e": {"Pd1": -0.05, "Pd2": 0.11}, "mean_basin_volumes_Å3": {"Pd": 14.4, "Pt": 16.9, "Sb": 14.9}}, "structure": {"cell": {"a": 4.015, "c": 15.587}, "sites": [["Pd", "2a", 0, 0, 0], ["Pd", "4e", 0, 0, 0.2486], ["Pt", "8g", 0, 0.5, 0.1256], ["Sb", "2b", 0, 0, 0.5]], "relaxed_in": "r²SCAN", "starting_structure": "a calculated one from the Alexandria database"}, "ground_state": {"method": "r²SCAN", "program": "our DFT code", "energy_above_hull_meV_per_atom": 54, "magnetic_order": "none"}, "run_times": {"this_property": ["Our DFT code, r²SCAN single point with Bader charges (8 atoms, 800 k-points): 24 s on 4 vCPUs (AMD EPYC)."]}}